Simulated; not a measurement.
{"formula": "Cr2Pt9Ag", "space_group": "P4/mmm", "property": "relaxed structure and formation energy", "method": {"name": "r²SCAN", "program": "our DFT code", "known_error": "On magnetic metals in our tests, it missed measured formation enthalpies by 0.08 eV per atom and volumes by 2% on average. Its competing phases and elements may have used any of our builds. Put on one zero, their energies agreed within 0.13 meV per atom in nine of ten, but about one magnetic run in fifty ended in another state."}, "notes": ["A learned potential took the relaxation's first steps, and DFT finished it. No distortion of lower symmetry was looked for, except any that an order of spins or orbitals brings, so the crystal may be unstable against one.", "The values with spin–orbit coupling rest on a further run, with no atom moved and the spins started along c. All the others leave it out. In our tests on six compounds, our DFT code and VASP differed by 0.01 eV per atom on average in the coupling's effect on the formation energy.", "The hull is built from a list of measured and predicted phases of these elements, in the same method. Most of those were relaxed by a learned potential and then loosely by DFT, which in a few left the potential's cell as it was.", "In our tests the cohesive energies of 22 transition metals missed by 0.4 eV per atom on average, and a compound carries its elements' errors in proportion.", "The states at the Fermi level are averaged over about 0.1 eV.", "A label such as Pt1 counts that element's sites, in the structure's order.", "The formation energy is relative to antiferromagnetic bcc Cr, fcc Pt and fcc Ag.", "Our list of phases has no other structure of this formula, so none was compared.", "r²SCAN puts the magnetic metals Cr, Fe and Co too low in energy beside many of their compounds, so one that has been made can seem unstable, most of all where that element is among its competing phases. In our tests, the formation energies of CoSb, Co₂P, Zr₂Co, HfCo₂, FeGe, FeSi and Cr₃Si lay about 0.1 to 0.2 eV per atom above measured ones, but those of Pt's alloys with Cr or Fe (CrPt₃, FePt, FePt₃ and Fe₃Pt) lay about as far below.", "r²SCAN can give a metal moments that are too large, or that the real one lacks, and can choose the wrong order."], "values": {"formation_energy_eV_per_atom": -0.227, "energy_above_hull_meV_per_atom": 17, "cohesive_energy_eV_per_atom": 5.31, "band_gap_eV": 0.0, "states_at_fermi_level_per_eV_per_atom": 1.14, "unenhanced_sommerfeld_coefficient_mJ_per_K2_per_mol_of_atoms": 2.68, "density_g_per_cm3": 18.01, "volume_Å3_per_atom": 15.12, "magnetic_order": "antiferromagnetic", "kind_of_order_is_decided_in_this_method": true, "net_moment_μB_per_formula_unit": 0.0, "formation_energy_with_spin_orbit_eV_per_atom": -0.212, "band_gap_with_spin_orbit_eV": 0.0, "states_at_fermi_level_with_spin_orbit_per_eV_per_atom": 1.1, "dimensions_of_bonding": 3, "is_polar": false, "nearest_neighbours_Å": {"Cr–Pt": 2.72, "Pt–Pt": 2.74, "Pt–Ag": 2.78}, "neighbours": {"Cr": "12 Pt (4 at 2.72, 4 at 2.77 and 4 at 2.78 Å) [cuboctahedron]", "Pt1": "4 Ag at 2.78 Å and 8 Pt at 2.83 Å [cuboctahedron]", "Pt2": "8 Pt (4 at 2.75 and 4 at 2.78 Å) and 4 Cr at 2.77 Å [cuboctahedron]", "Pt3": "8 Pt (4 at 2.74 and 4 at 2.75 Å) and 4 Cr at 2.78 Å [cuboctahedron]", "Pt4": "2 Cr at 2.72 Å, 8 Pt (2 at 2.74, 4 at 2.78 and 2 at 2.83 Å) and 2 Ag at 2.83 Å [cuboctahedron]", "Ag": "12 Pt (4 at 2.78 and 8 at 2.83 Å) [cuboctahedron]"}, "shortest_distances_of_other_pairs_Å": {"Cr–Cr": 3.91, "Cr–Ag": 3.92, "Ag–Ag": 3.93}, "lowest_mixture_of_other_formulas": [{"formula": "CrPt5", "space_group": "Cmmm", "share_of_atoms": 0.5, "formation_energy_eV_per_atom": -0.239, "structure_is_from": "Alexandria"}, {"formula": "CrPt3", "space_group": "Pm-3m", "share_of_atoms": 0.333, "formation_energy_eV_per_atom": -0.334, "structure_is_from": "the Materials Project"}, {"formula": "PtAg", "space_group": "R-3m", "share_of_atoms": 0.167, "formation_energy_eV_per_atom": -0.082, "structure_is_from": "the Materials Project"}], "energy_above_that_mixture_meV_per_atom": 17}, "structure": {"cell": {"a": 3.928, "c": 11.76}, "sites": [["Cr", "2g", 0, 0, 0.3337], ["Pt", "1c", 0.5, 0.5, 0], ["Pt", "2e", 0, 0.5, 0.5], ["Pt", "2h", 0.5, 0.5, 0.3362], ["Pt", "4i", 0, 0.5, 0.1734], ["Ag", "1a", 0, 0, 0]], "relaxed_in": "r²SCAN", "before_relaxation": {"source": "a calculated one from the Alexandria database", "space_group": "P4/mmm", "cell": {"a": 3.943, "c": 11.832}, "sites": [["Cr", "2g", 0, 0, 0.334], ["Pt", "1c", 0.5, 0.5, 0], ["Pt", "2e", 0, 0.5, 0.5], ["Pt", "2h", 0.5, 0.5, 0.3371], ["Pt", "4i", 0, 0.5, 0.1754], ["Ag", "1a", 0, 0, 0]]}}, "run_times": {"relaxation_and_ground_state": ["The learned potential PET-OMat, first guess at the structure, which DFT may not use (12 atoms): 6 s on 4 vCPUs (AMD EPYC).", "Our DFT code, r²SCAN single point, 3 runs (12 atoms, spin-polarised): from 23 s (50 k-points) to 58 s (256 k-points, light settings) on 4 vCPUs, summing to 1.7 min.", "Our DFT code, r²SCAN single point, 12 runs (spin-polarised): from 14 s to 56 s (both of those: 24 atoms, 128 k-points, light settings) on 16 vCPUs, summing to 4.9 min.", "Our DFT code, r²SCAN relaxation, 4 runs (spin-polarised): from 10 s (12 atoms, 196 k-points, 4 steps) to 56 s (24 atoms, 100 k-points, 5 steps) on 16 vCPUs, summing to 2.1 min.", "Our DFT code, r²SCAN single point with band energies (24 atoms, 294 k-points, bands at 72 k-points, spin-polarised): 92 s on 16 vCPUs (Intel Xeon).", "Our DFT code, r²SCAN single point with density of states (24 atoms, 64 k-points, 512-point k-mesh for the density of states, spin-polarised): 24 s on 16 vCPUs (AMD EPYC).", "Our DFT code, r²SCAN+SOC single point with density of states (24 atoms, 64 k-points, 512-point k-mesh for the density of states): 4.0 min on 16 vCPUs (Intel Xeon).", "Together these used 3.6 vCPU-hours."]}}